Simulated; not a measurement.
{"formula": "BaCaNb4O12", "space_group": "P4/mmm", "property": "lattice thermal conductivity", "of": {"temperature_K": 300}, "method": {"name": "harmonic phonons by finite displacements in r²SCAN", "program": "Our DFT code for the forces and phonopy 4.13 for the interpolation, with our own scripts for the force constants and sums", "known_error": "In our tests of r²SCAN, 11 of 136 crystals with a measured structure had an imaginary mode, and in 7 crystals whose lowest mode was at 20i to 73i cm⁻¹, VASP's lay within 9 cm⁻¹ of it."}, "notes": ["The remaining notes are on the crystal's structure and ground state.", "The gap in r²SCAN is typically 20 to 30% too narrow, by our tests."], "caution": "Some of these results are doubtful; see the notes after them.", "structure": {"cell": {"a": 5.607, "c": 7.923}, "sites": [["Ba", "1a", 0, 0, 0], ["Ca", "1d", 0.5, 0.5, 0.5], ["Nb", "4i", 0, 0.5, 0.2533], ["O", "2e", 0, 0.5, 0.5], ["O", "2f", 0, 0.5, 0], ["O", "8r", 0.253, 0.253, 0.2574]], "relaxed_in": "r²SCAN", "starting_structure": "a calculated one from the Materials Project"}, "values": {"conductivity_W_per_m_K": null}, "ground_state": {"method": "r²SCAN", "program": "our DFT code", "energy_above_hull_meV_per_atom": 113, "magnetic_order": "none"}, "notes_on_the_results": {"notes": ["No conductivity was calculated, since the Boltzmann equation needs every phonon to be real.", "There are imaginary modes at 6 of the 6 wavevectors that were calculated. The lowest calculated mode is 198i cm⁻¹ at Γ. It has 68% of its kinetic energy on O and 27% on Nb, and moves the atoms mostly perpendicular to c. O moves furthest. So the crystal would distort at 0 K, unless zero-point motion prevents it. Heat can make such a structure stable, which harmonic phonons can't show.", "The remaining notes are on the crystal's structure and ground state.", "The crystal's relaxation began in space group Cmmm with 18 atoms in the primitive cell, and ended within 0.03 Å of the higher symmetry of space group P4/mmm."]}, "run_times": {"this_property": ["Our DFT code, r²SCAN single point (18 atoms, 128 k-points): 38 s on 4 vCPUs (Intel Xeon).", "Our DFT code, r²SCAN single point, 47 runs: from 13 s (18 atoms, 128 k-points) to 1.9 min (36 atoms, 64 k-points) on 16 vCPUs, summing to 34 min.", "Our DFT code, r²SCAN DFPT permittivity and Born charges with their ground state (18 atoms, 72 k-points, further k-points of its own for the field's response): 40 s on 16 vCPUs (Intel Xeon).", "phonopy, phonon spectrum and thermal properties from given force constants (18 atoms): 3 s on 4 vCPUs (AMD EPYC).", "phonopy, phonon density of states from given force constants (18 atoms): 2 s on 4 vCPUs (AMD EPYC).", "Together these used 9.4 vCPU-hours."]}}